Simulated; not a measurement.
{"formula": "NH4KI2", "space_group": "I4_1/amd", "property": "refractive index and optical absorption", "method": {"name": "r²SCAN by independent particles, moved to HSE06's gap, without excitons, local fields, phonons or spin–orbit coupling", "program": "dft", "known_error": "In our tests on 54 crystals with direct gaps over 1.2 eV, it missed the refractive index measured below the gap by 3% on average, while Abbe numbers were about a quarter too high, and absorption near the edge was often only half the measured."}, "notes": ["The onsets rest on HSE06's gap, which is too narrow in such halides, and leave out excitons, which lower a real edge and so take back part of that error. In our tests on five, that gap lay from 1.5 eV under the measured edge of absorption to 0.3 above it.", "The remaining notes are on the crystal's structure and ground state.", "The gap in r²SCAN is typically 20 to 30% too narrow, by our tests.", "With spin–orbit coupling a gap in r²SCAN is usually too narrow, so it needn't be nearer the real one than the gap without."], "caution": "Some of these results are doubtful; see the notes after them.", "structure": {"origin_choice": 2, "cell": {"a": 7.162, "c": 14.474}, "sites": [["K", "4a", 0, 0.75, 0.125], ["N", "4b", 0, 0.25, 0.375], ["H", "16h", 0, 0.1322, 0.4151], ["I", "8e", 0, 0.25, 0.1241]], "relaxed_in": "r²SCAN", "starting_structure": "a calculated one from the Alexandria database"}, "values": {"refractive_index_at_long_wavelengths": 1.71, "electronic_permittivity": 2.92, "refractive_index_at_589_nm": 1.75, "refractive_index_at_589_nm_by_polarisation": {"across c": 1.75, "along c": 1.74}, "birefringence_at_long_wavelengths": 0.012, "birefringence_at_589_nm": 0.012, "abbe_number": 26, "onset_of_direct_absorption_at_1_per_μm_eV": 4.73, "onset_above_band_gap_eV": 0.01, "onset_of_direct_absorption_at_10_per_μm_eV": 5.49, "direct_absorption_at_589_nm_per_μm": 0, "efficiency_of_an_ideal_solar_cell_0.5_μm_thick_by_direct_absorption_percent": 0.0}, "ground_state": {"method": "r²SCAN", "program": "dft", "energy_above_hull_meV_per_atom": 17, "magnetic_order": "none"}, "notes_on_the_results": {"notes": ["Every transition is moved up by 0.43 eV, which makes the least direct gap 4.72 eV, as in HSE06. That is also its band gap.", "The transition across r²SCAN's least direct gap, at Γ, is allowed: its Kane energy 2|p|²/m is 7.81 eV, as a mean over polarisations (7.8 across c and 7.9 along c). That is summed over the 3 transitions within about 0.03 eV of the lowest.", "Up to 12 eV, the mean ε₂, smoothed by 0.1 eV, has peaks of 5.5 at 7.0 eV and 4.9 at 8.5 eV.", "Spin–orbit coupling, which is left out, narrows the least direct gap by 0.34 eV, and may move the onsets by as much."]}, "run_times": {"this_property": ["HSE06 single point with band energies (16 atoms, 16 k-points, bands at 2 k-points): 10 s on 16 vCPUs (Intel Xeon).", "r²SCAN single point with independent-particle optics (16 atoms, 75 k-points, 121 bands, k·p interpolation between the k-points): 58 s on 4 vCPUs (Intel Xeon).", "r²SCAN single point with independent-particle optics (16 atoms, 75 k-points, 1 k-point for the optics, 36 empty bands): 14 s on 4 vCPUs (Intel Xeon).", "Together these used 7.5 vCPU-minutes."]}}